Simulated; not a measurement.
{"series": "Guests put into the same voids of amorphous Ti₃₅Al₁₅N₅₀, in which only the guest changes", "guest": "Pd", "host": "amorphous Ti₃₅Al₁₅N₅₀", "what": "One extra Pd atom, put in turn into each cell's roomiest void and the roomiest that lies 4.5 Å or more from that, and the lowest way that was found out of the place in which it comes to rest. That can be the site of a host atom, which it has pushed away. These are single hops, often uphill or with neighbours moving too, and not a path across the film.", "method": "Plane-wave PAW DFT in our DFT code, in neutral cells at the host's own lattice, with a Gaussian smearing of 0.1 eV and no vibrational terms. r²SCAN relaxed the atoms to about 0.025 eV/Å, and ran climbing-image elastic bands to 0.06, at the one k-point (¼, ¼, ¼) and without the program's default test that a top has only one unstable direction. Its energies are single points with a search for lower electronic states, on a shifted 2×2×2 mesh, with a smooth cutoff centred on 510 eV, and are extrapolated to no smearing. PBEsol and RPBE have the same structures, scaled to the host's volume in that functional, with no relaxation or search of their own, so a very low barrier can come out negative. They start from r²SCAN's state, or for a foreign guest from V to Ni afresh, with a moment on it.", "search": "The learned potential PET-MAD-S 1.6 let the guest fall, up to six times, to any lower state that it found within 2 Å or behind a barrier under 0.3 eV. It then pulled it in up to 16 directions until it rested in a well 2 Å or more away, and relaxed up to six of those paths. r²SCAN ran up to four of the lowest. From r²SCAN's start, another learned potential then made bands to up to 32 points around the guest, and r²SCAN ran up to three of the lowest. Where r²SCAN met a lower start, both searches proposed again from there, for up to six rounds in all. r²SCAN's lowest band from the last start that moves the guest 1.8 Å or more is given, with any that ends in a well preferred. In 2 of the voids a like guest's result pointed to a much lower path or site, so its path, or its whole structure with this guest in its place, was tried too, with more rounds from any lower start. ", "definitions": "The solution energy is the cell's with the guest, less the host's and that of an atom of the guest's element. Where the host relaxed to a lower state once the guest was taken out, that state is the reference (host_settled_by_eV). The barrier is the path's top over its start, and the top over the element is the sum of those two. Any settling of the glass along the path counts in its top and end. Where the guest's resting place includes the chief moves of a still lower state, which the same cell reached once a guest was taken out in another run, that one is the reference (host_settled_in_another_run_by_eV). An element's reference is its crystal, relaxed in each functional: face-centred cubic Pd (μB an atom: 0.4 in r²SCAN, 0.2 in PBEsol, 0.4 in RPBE, though the real metal is no magnet). A rate is (kT/h) exp(−barrier/kT), with that prefactor assumed, for a guest that is already at the start. It ignores the hop back, and so is no rate of diffusion. Neighbours lie within 0.45 Å of the sum of the two covalent radii. Charges and volumes are Bader's, and are null where the program warned of unstable basins at or beside the guest, and for Be, whose charges proved erratic. Moments are Hirshfeld's, and in a host that is otherwise no magnet a small one on the cell alone may be an artefact. atoms_near lists those within 3.6 Å of the guest, by their x, y and z from it in Å. band is at the one k-point, and gives each image's distance of the guest from its start in Å, and its energy in eV. Of the other bands, an unfinished one was usually stopped as too high, so its top is no saddle, and one to no well ends under 0.05 eV below its top. band's_warnings are the program's own codes. estimated_change_at_a_relaxed_volume_eV comes from the pressures and the bulk modulus, and isn't included in any value.", "lab_check": "This missed its check. It rests on three loose measurements of Cu's activation energy, with a mark of 25% on average. The last probably includes the energy of solution, and our mean top over the element is 58% under it. We found no value that we could use for amorphous Ta–N, Ta–Si–N, Ti–Si–N, W–N or a carbide. In 32 scored cases in metallic glasses the same barrier was on average 53% off, and too low in all. So these single hops' barriers and rates shouldn't be taken for those of long-range diffusion. No solution energy was checked.", "known_errors": "Sites differ, so in nitrides and carbides a case's mean solution energy has a standard error of about 0.24 eV (34% of its typical size), and its mean barrier one of 0.23 eV (18%). In other hosts those are 0.16 eV (26%) and 0.18 eV (16%). A missed path leaves a barrier too high, and a missed site leaves a solution energy too high and usually its barrier too low. A settling of the glass that no run exposed counts as binding, and leaves a solution energy too low. The later rounds of the search lowered the first round's top by over 0.1 eV in 161 of 791 voids. In 5% of hops the motion across the top is chiefly the host's, so the barrier of the guest's own step may differ. In 15 cases, a search twice as hard from another seed moved 90 solution energies by a mean of 0.24 eV (31% of their mean size): 22 down and 14 up by over 0.1 eV, and at worst by 2.0. It moved 88 barriers by a mean of 0.29 eV (22% of their mean size): 22 down and 24 up by over 0.1 eV, and at worst by 2.5. It moved those 15 cases' mean barriers by a mean of 0.16 eV (12% of their mean size). Going from the one k-point to the mesh moved 1309 barriers of voids and vacancies by a mean of 0.05 eV (5% of their mean size), and a 3×3×3 mesh then moved 16 voids' barriers by a mean of 0.02 eV (1% of their mean size). VASP's r²SCAN, on the same structures, differed from 23 barriers by a mean of 0.005 eV (0.5% of their mean size). The test of a top's order left 13 voids' barriers unchanged, 12 of them in metallic glasses. Three more, in trial cells of nitrides, gave no comparison, as the repeat found a lower start. No larger cell was tried.", "the_host": {"cells": "3 periodic cells with no surface, chosen from four or five for a low energy and no strong Bragg peak, though so small a cell can be partly ordered or demixed. Learned potentials quenched them from the melt (NEP89, under 1 GPa, at about 400 K/ps; PET-MAD-S 1.6 at about 200 K/ps), with springs to keep hot anions from pairing. The learned PET-MAD-S 1.6 annealed each briefly and kept whichever of 430 or more local disturbances, swaps of unlike atoms among them, lowered it, and r²SCAN relaxed it to about zero stress. Such a glass can still settle further, and a deposited film can be more porous, less pure or crystalline.", "atoms_in_a_cell": {"Al": 18, "N": 60, "Ti": 42}, "in_r²SCAN_without_spin": {"density_g_cm3": 4.16, "one_cell's_rough_bulk_modulus_GPa": 170, "states_at_the_Fermi_level_per_eV_and_atom": 0.29, "mean_Bader_charges_e": {"Al": 2.34, "N": -1.94, "Ti": 1.77}}}, "over_the_voids": {"solution_energy_eV": {"count": 6, "mean": {"PBEsol": 0.07, "RPBE": 0.36}, "r²SCAN's_range": [-0.66, 1.89], "r²SCAN's_standard_error": 0.37, "methods'_agreement_beyond_0.05_eV": {"on_each_member's_sign": {"agree": 4, "disagree": 1, "too_close_to_tell": 1}, "on_each_pair's_order": {"agree": 14, "disagree": 0, "too_close_to_tell": 1}}}, "barrier_eV": {"count": 6, "mean": {"r²SCAN": 1.68, "PBEsol": 1.61, "RPBE": 1.56}, "r²SCAN's_range": [0.29, 3.44], "r²SCAN's_standard_error": 0.51, "methods'_agreement_beyond_0.05_eV": {"on_each_member's_sign": {"agree": 6, "disagree": 0}, "on_each_pair's_order": {"agree": 15, "disagree": 0}}}, "top_over_the_element_eV": {"count": 6, "mean": {"PBEsol": 1.68, "RPBE": 1.92}, "r²SCAN's_range": [0.84], "methods'_agreement_beyond_0.05_eV": {"on_each_member's_sign": {"agree": 6, "disagree": 0}, "on_each_pair's_order": {"agree": 14, "disagree": 0, "too_close_to_tell": 1}}}}, "voids": [{"cell": 1, "doubts": ["Some of these results are doubtful; see the notes after them."], "solution_energy_eV": {"r²SCAN": 0.22, "PBEsol": -0.01, "RPBE": 0.28}, "barrier_eV": {"r²SCAN": 1.4, "PBEsol": 1.08, "RPBE": 1.47}, "top_over_the_element_eV": {"r²SCAN": 1.62, "PBEsol": 1.07, "RPBE": 1.75}, "end_over_start_eV": {"r²SCAN": 0.91, "PBEsol": 0.7, "RPBE": 1.05}, "log10_of_the_hop's_rate_per_s": {"100 °C": {"r²SCAN": -6.0, "PBEsol": -1.7, "RPBE": -7.0, "spread": 5.3}, "400 °C": {"r²SCAN": 2.7, "PBEsol": 5.0, "RPBE": 2.1, "spread": 2.9}}, "host_settled_by_eV": {"r²SCAN": 0.33}, "in_r²SCAN": {"start's_distance_from_the_void_Å": 1.4, "at_the_start": {"neighbours": {"Al": {"count": 1, "shortest_Å": 2.44, "mean_Å": 2.44}, "N": {"count": 2, "shortest_Å": 2.05, "mean_Å": 2.07}, "Ti": {"count": 4, "shortest_Å": 2.62, "mean_Å": 2.78}}, "charge_e": -0.34, "volume_Å³": 20.3, "moment_μB": 0.0}, "host_atoms_displaced_over_1_Å_at_the_start": {"N": 1, "Ti": 1}, "rise_in_the_cell's_pressure_on_insertion_GPa": 1.33, "estimated_change_at_a_relaxed_volume_eV": {"solution_energy": -0.01, "barrier": 0.01}, "at_the_top": {"neighbours": {"Al": {"count": 1, "shortest_Å": 2.85, "mean_Å": 2.85}, "N": {"count": 3, "shortest_Å": 2.14, "mean_Å": 2.25}, "Ti": {"count": 7, "shortest_Å": 2.61, "mean_Å": 2.98}}, "charge_e": -0.12, "volume_Å³": 20.1, "moment_μB": 0.0, "cell's_moment_μB": 0.1, "atoms_near": "N 0.33 0.13 -2.11; N 0.85 0.68 1.91; N -1.89 -1.15 0.99; Ti 1.72 1.31 -1.47; Ti -0.70 -0.51 2.53; Al -1.38 0.70 -2.39; Ti -1.98 -2.06 -0.79; Ti -0.54 2.12 2.08; Ti -2.80 0.82 1.07; N 3.02 0.77 0.06; N -0.24 -3.03 -0.87; Ti 2.64 -0.36 1.74; Ti 2.06 2.30 1.06; N -2.00 2.51 0.58; N -2.75 -0.58 -2.04; N 2.76 -2.08 0.70; Ti 3.24 -0.96 -1.04; N 1.58 3.12 -0.72"}, "moving_most_across_the_top": "Al, 4.2 Å from the guest", "at_the_end": {"neighbours": {"Al": {"count": 3, "shortest_Å": 2.44, "mean_Å": 2.52}, "N": {"count": 3, "shortest_Å": 2.14, "mean_Å": 2.28}, "Ti": {"count": 3, "shortest_Å": 2.7, "mean_Å": 3.13}}, "charge_e": -0.37, "volume_Å³": 21.1, "moment_μB": 0.0}, "jump_Å": 4.13, "neighbours_left_behind": 6, "other_atoms_that_moved_over_1_Å": ["Al 1.4", "Al 1.0"], "band": [[0.0, 0.0], [0.7, 0.31], [1.1, 0.61], [1.2, 0.64], [1.7, 0.77], [1.8, 1.36], [1.7, 0.92], [2.2, 1.1], [2.9, 1.25], [3.6, 1.26], [4.1, 0.85]], "other_bands'_tops_eV": ["1.44", "2.31", "1.74 (unfinished)", "3.33 (unfinished)", "3.55 (unfinished)", "3.60 (unfinished)"], "moved_with_spin": false, "rise_in_the_cell's_pressure_from_start_to_top_GPa": -1.2}, "notes_on_the_results": {"doubts": ["The motion across the top is chiefly that of other atoms, so the barrier of the hopping atom's own step may differ.", "The host settled by 0.3 eV around this guest, so its cell is no longer quite the one that other guests met."]}}, {"cell": 1, "solution_energy_eV": {"r²SCAN": 0.55, "PBEsol": 0.39, "RPBE": 0.57}, "barrier_eV": {"r²SCAN": 0.29, "PBEsol": 0.35}, "top_over_the_element_eV": {"r²SCAN": 0.84, "PBEsol": 0.74, "RPBE": 0.87}, "end_over_start_eV": {"r²SCAN": -0.85, "PBEsol": -0.94, "RPBE": -0.65}, "log10_of_the_hop's_rate_per_s": {"100 °C": {"r²SCAN": 9.0, "PBEsol": 8.1, "RPBE": 8.9, "spread": 0.9}, "400 °C": {"r²SCAN": 11.0, "PBEsol": 10.5, "RPBE": 10.9, "spread": 0.5}}, "in_r²SCAN": {"start's_distance_from_the_void_Å": 1.3, "at_the_start": {"neighbours": {"Al": {"count": 2, "shortest_Å": 2.56, "mean_Å": 2.77}, "N": {"count": 3, "shortest_Å": 2.2, "mean_Å": 2.33}, "Ti": {"count": 3, "shortest_Å": 2.45, "mean_Å": 2.62}}, "charge_e": -0.29, "volume_Å³": 19.3, "moment_μB": 0.0, "atoms_near": "N -2.12 -0.57 -0.13; N 2.06 -0.70 0.73; Ti 2.21 1.02 -0.35; N -1.14 1.95 -1.03; Al -1.63 -0.66 1.86; Ti -1.15 -1.90 -1.39; N 0.98 1.55 1.93; Ti 1.47 -2.37 -0.14; Al -0.09 1.66 -2.46; N -0.04 -1.35 2.67; Al -2.77 1.05 -0.86; N 1.79 1.76 -2.10; Ti 0.38 0.46 3.49"}, "host_atoms_displaced_over_1_Å_at_the_start": {}, "rise_in_the_cell's_pressure_on_insertion_GPa": 1.32, "estimated_change_at_a_relaxed_volume_eV": {"solution_energy": -0.08, "barrier": -0.01}, "at_the_top": {"neighbours": {"Al": {"count": 1, "shortest_Å": 2.5, "mean_Å": 2.5}, "N": {"count": 2, "shortest_Å": 2.34, "mean_Å": 2.44}, "Ti": {"count": 4, "shortest_Å": 2.36, "mean_Å": 2.73}}, "charge_e": -0.63, "volume_Å³": 20.5, "moment_μB": 0.0}, "moving_most_across_the_top": "the guest", "at_the_end": {"neighbours": {"Al": {"count": 1, "shortest_Å": 2.55, "mean_Å": 2.55}, "N": {"count": 1, "shortest_Å": 2.24, "mean_Å": 2.24}, "Ti": {"count": 8, "shortest_Å": 2.53, "mean_Å": 2.87}}, "charge_e": -1.78, "volume_Å³": 26.6, "moment_μB": 0.0, "cell's_moment_μB": 0.0}, "jump_Å": 4.17, "neighbours_left_behind": 6, "other_atoms_that_moved_over_1_Å": ["Al 2.7"], "band": [[0.0, 0.0], [1.0, 0.32], [1.8, -0.17], [2.1, -0.36], [2.2, -0.38], [2.2, -0.28], [2.4, -0.03], [2.8, 0.18], [3.5, -0.02], [3.9, -0.45], [4.2, -0.78]], "other_bands'_tops_eV": ["0.32", "0.32", "0.32", "1.50 (unfinished)"], "moved_with_spin": false, "rise_in_the_cell's_pressure_from_start_to_top_GPa": 0.06}}, {"cell": 2, "solution_energy_eV": {"r²SCAN": 1.89, "PBEsol": 1.5, "RPBE": 1.83}, "barrier_eV": {"r²SCAN": 0.39, "PBEsol": 0.47, "RPBE": 0.39}, "top_over_the_element_eV": {"r²SCAN": 2.28, "PBEsol": 1.98, "RPBE": 2.22}, "end_over_start_eV": {"r²SCAN": 0.33, "PBEsol": 0.44}, "log10_of_the_hop's_rate_per_s": {"100 °C": {"r²SCAN": 7.6, "PBEsol": 6.5, "RPBE": 7.7, "spread": 1.2}, "400 °C": {"r²SCAN": 10.2, "PBEsol": 9.6, "RPBE": 10.3, "spread": 0.7}}, "in_r²SCAN": {"start's_distance_from_the_void_Å": 0.2, "at_the_start": {"neighbours": {"Al": {"count": 3, "shortest_Å": 2.44, "mean_Å": 2.62}, "N": {"count": 2, "shortest_Å": 2.11, "mean_Å": 2.12}, "Ti": {"count": 5, "shortest_Å": 2.67, "mean_Å": 2.8}}, "charge_e": -0.31, "volume_Å³": 16.8, "moment_μB": 0.0, "cell's_moment_μB": 1.5, "atoms_near": "N 0.25 -2.10 0.13; N -0.91 1.70 0.89; Al -0.27 -1.50 1.91; N -2.41 -0.74 -0.56; Al 0.03 2.62 -0.45; Ti 2.65 0.32 0.04; Ti -1.21 -2.10 -1.25; Ti 0.86 1.61 2.05; Al -2.15 0.97 -1.42; Ti 1.58 -1.31 -1.89; N 1.09 -0.38 2.66; N -0.69 1.98 -2.06; N 2.24 0.66 -1.87; N 1.82 2.38 0.37; N -0.23 -1.25 -2.76; Ti -2.74 0.68 1.14; N -1.95 -1.04 2.61; N 3.13 -1.71 -0.39"}, "host_atoms_displaced_over_1_Å_at_the_start": {}, "rise_in_the_cell's_pressure_on_insertion_GPa": 1.12, "estimated_change_at_a_relaxed_volume_eV": {"solution_energy": -0.03, "barrier": -0.02}, "at_the_top": {"neighbours": {"Al": {"count": 2, "shortest_Å": 2.56, "mean_Å": 2.58}, "N": {"count": 3, "shortest_Å": 2.19, "mean_Å": 2.23}, "Ti": {"count": 4, "shortest_Å": 2.48, "mean_Å": 2.64}}, "charge_e": -0.28, "volume_Å³": 17.1, "moment_μB": 0.0, "cell's_moment_μB": 0.7}, "moving_most_across_the_top": "the guest", "at_the_end": {"neighbours": {"Al": {"count": 2, "shortest_Å": 2.5, "mean_Å": 2.66}, "N": {"count": 3, "shortest_Å": 2.04, "mean_Å": 2.21}, "Ti": {"count": 7, "shortest_Å": 2.45, "mean_Å": 2.94}}, "charge_e": -0.23, "volume_Å³": 17.6, "moment_μB": 0.0, "cell's_moment_μB": 0.8}, "jump_Å": 1.97, "neighbours_left_behind": 5, "other_atoms_that_moved_over_1_Å": [], "band": [[0.0, 0.0], [0.1, 0.01], [0.4, 0.12], [1.0, 0.33], [1.5, 0.38], [1.7, 0.35], [2.0, 0.31]], "other_bands'_tops_eV": ["0.38", "0.91 (unfinished)", "0.91 (unfinished)", "1.75 (unfinished)"], "moved_with_spin": false, "rise_in_the_cell's_pressure_from_start_to_top_GPa": 0.38}}, {"cell": 2, "took_the_site_of_a_host_atom": "N", "solution_energy_eV": {"PBEsol": -0.68, "RPBE": -0.39}, "barrier_eV": {"r²SCAN": 3.44, "PBEsol": 3.25, "RPBE": 3.1}, "top_over_the_element_eV": {"PBEsol": 2.57, "RPBE": 2.71}, "end_over_start_eV": {"r²SCAN": 3.26, "PBEsol": 3.09, "RPBE": 2.91}, "log10_of_the_hop's_rate_per_s": {"100 °C": {"r²SCAN": -33.6, "PBEsol": -31.0, "RPBE": -29.0, "spread": 4.6}, "400 °C": {"r²SCAN": -12.6, "PBEsol": -11.2, "RPBE": -10.1, "spread": 2.5}}, "host_settled_in_another_run_by_eV": {"r²SCAN": 0.29}, "in_r²SCAN": {"start's_distance_from_the_void_Å": 2.6, "at_the_start": {"neighbours": {"Al": {"count": 3, "shortest_Å": 2.38, "mean_Å": 2.48}, "N": {"count": 1, "shortest_Å": 2.46, "mean_Å": 2.46}, "Ti": {"count": 4, "shortest_Å": 2.69, "mean_Å": 2.83}}, "charge_e": -2.53, "volume_Å³": 31.2, "moment_μB": 0.0}, "host_atoms_displaced_over_1_Å_at_the_start": {"Al": 1, "N": 7, "Ti": 2}, "rise_in_the_cell's_pressure_on_insertion_GPa": 1.32, "estimated_change_at_a_relaxed_volume_eV": {"solution_energy": -0.06, "barrier": -0.11}, "at_the_top": {"neighbours": {"Al": {"count": 5, "shortest_Å": 2.29, "mean_Å": 2.5}, "N": {"count": 2, "shortest_Å": 2.27, "mean_Å": 2.27}, "Ti": {"count": 1, "shortest_Å": 3.27, "mean_Å": 3.27}}, "charge_e": -1.42, "volume_Å³": 25.7, "moment_μB": 0.0, "cell's_moment_μB": 0.3}, "moving_most_across_the_top": "Al, 2.3 Å from the guest", "at_the_end": {"neighbours": {"Al": {"count": 5, "shortest_Å": 2.33, "mean_Å": 2.55}, "N": {"count": 2, "shortest_Å": 2.24, "mean_Å": 2.29}, "Ti": {"count": 1, "shortest_Å": 3.13, "mean_Å": 3.13}}, "charge_e": -1.42, "volume_Å³": 25.9, "moment_μB": 0.0}, "jump_Å": 2.28, "neighbours_left_behind": 5, "other_atoms_that_moved_over_1_Å": [], "band": [[0.0, 0.0], [0.1, 0.39], [0.2, 0.66], [0.7, 1.76], [1.2, 2.74], [1.8, 3.19], [2.1, 3.19], [2.1, 3.45], [2.2, 3.33], [2.3, 3.28]], "other_bands'_tops_eV": ["3.79", "4.08 (unfinished)", "4.75 (unfinished)", "4.58 (unfinished)"], "moved_with_spin": false, "rise_in_the_cell's_pressure_from_start_to_top_GPa": 1.02}}, {"cell": 3, "solution_energy_eV": {"r²SCAN": -0.66, "PBEsol": -0.73, "RPBE": -0.57}, "barrier_eV": {"r²SCAN": 2.64, "PBEsol": 2.51, "RPBE": 2.52}, "top_over_the_element_eV": {"PBEsol": 1.78, "RPBE": 1.95}, "end_over_start_eV": {"r²SCAN": 2.17, "PBEsol": 2.16, "RPBE": 1.98}, "log10_of_the_hop's_rate_per_s": {"100 °C": {"r²SCAN": -22.8, "PBEsol": -21.0, "RPBE": -21.2, "spread": 1.8}, "400 °C": {"r²SCAN": -6.7, "PBEsol": -5.6, "RPBE": -5.7, "spread": 1.1}}, "in_r²SCAN": {"start's_distance_from_the_void_Å": 1.6, "at_the_start": {"neighbours": {"Al": {"count": 1, "shortest_Å": 2.47, "mean_Å": 2.47}, "Ti": {"count": 7, "shortest_Å": 2.73, "mean_Å": 2.96}}, "charge_e": -1.25, "volume_Å³": 25.2, "moment_μB": 0.0, "cell's_moment_μB": 2.0, "atoms_near": "Al 0.76 1.86 -1.44; N -1.84 -1.84 -0.13; Ti -2.72 -0.05 0.31; N 1.25 -1.88 -1.57; Ti -0.59 2.02 1.83; Ti 2.36 0.60 1.53; Ti 0.17 -0.44 2.94; N 1.71 -1.36 2.09; Ti -0.37 -2.94 -0.73; Ti 2.26 -2.04 0.37; N -2.69 0.40 -1.57; Ti -1.97 2.33 -0.98; Al 2.55 -0.56 -1.88; N 3.24 -0.22 -0.18; N -2.49 1.95 1.07; N -0.59 1.96 -2.80; N 2.07 1.06 -2.60; N 1.15 1.34 3.01; N -1.53 0.44 3.16"}, "host_atoms_displaced_over_1_Å_at_the_start": {"N": 1}, "rise_in_the_cell's_pressure_on_insertion_GPa": 1.05, "estimated_change_at_a_relaxed_volume_eV": {"solution_energy": -0.03, "barrier": -0.06}, "at_the_top": {"neighbours": {"Al": {"count": 1, "shortest_Å": 2.56, "mean_Å": 2.56}, "N": {"count": 1, "shortest_Å": 2.22, "mean_Å": 2.22}, "Ti": {"count": 5, "shortest_Å": 2.36, "mean_Å": 2.63}}, "charge_e": -1.2, "volume_Å³": 23.7, "moment_μB": 0.0, "cell's_moment_μB": 0.5}, "moving_most_across_the_top": "Ti, 2.4 Å from the guest", "at_the_end": {"neighbours": {"Al": {"count": 2, "shortest_Å": 2.97, "mean_Å": 2.98}, "N": {"count": 2, "shortest_Å": 2.17, "mean_Å": 2.3}, "Ti": {"count": 6, "shortest_Å": 2.47, "mean_Å": 2.7}}, "charge_e": -0.81, "volume_Å³": 20.5, "moment_μB": 0.0, "cell's_moment_μB": 0.5}, "jump_Å": 3.18, "neighbours_left_behind": 6, "other_atoms_that_moved_over_1_Å": ["N 2.6", "Ti 2.1", "N 1.4"], "band": [[0.0, 0.0], [0.3, 1.4], [0.4, 0.99], [0.9, 1.25], [0.9, 0.97], [1.2, 1.63], [2.4, 2.57], [2.7, 2.65], [2.3, 2.14], [3.1, 2.26], [3.2, 2.14]], "band's_warnings": ["neb_end_point"], "other_bands'_tops_eV": ["3.39", "3.42", "3.88 (unfinished)", "4.88 (unfinished)", "5.35 (unfinished)"], "moved_with_spin": false, "rise_in_the_cell's_pressure_from_start_to_top_GPa": 0.77}}, {"cell": 3, "barrier_eV": {"PBEsol": 2.0, "RPBE": 1.56}, "end_over_start_eV": {"PBEsol": 1.69, "RPBE": 1.44}, "log10_of_the_hop's_rate_per_s": {"100 °C": {"r²SCAN": -12.8, "PBEsol": -14.1, "RPBE": -8.2, "spread": 5.9}, "400 °C": {"r²SCAN": -1.1, "PBEsol": -1.8, "RPBE": 1.4, "spread": 3.2}}, "in_r²SCAN": {"start's_distance_from_the_void_Å": 3.1, "at_the_start": {"neighbours": {"Al": {"count": 1, "shortest_Å": 2.48, "mean_Å": 2.48}, "N": {"count": 4, "shortest_Å": 2.07, "mean_Å": 2.3}, "Ti": {"count": 6, "shortest_Å": 2.53, "mean_Å": 2.91}}, "charge_e": -0.45, "volume_Å³": 19.9, "moment_μB": 0.0, "cell's_moment_μB": 0.5, "atoms_near": "N 1.16 1.70 0.17; N -1.58 -1.60 0.23; N -1.80 1.03 -1.10; Al 0.90 -0.68 -2.21; Ti 0.24 -2.43 0.65; N -0.30 0.73 2.41; Ti -0.75 2.68 -0.19; Ti 2.71 0.71 -0.59; Ti 1.57 1.33 2.18; Ti -2.99 -0.25 -0.08; Ti -2.03 -0.73 -2.44; N 1.61 -2.37 -1.70; N 2.27 0.54 -2.59; N -0.41 -2.36 2.58; N -0.40 -0.33 -3.50"}, "host_atoms_displaced_over_1_Å_at_the_start": {"Ti": 2}, "rise_in_the_cell's_pressure_on_insertion_GPa": 0.2, "estimated_change_at_a_relaxed_volume_eV": {"solution_energy": 0.0, "barrier": -0.07}, "at_the_top": {"neighbours": {"Al": {"count": 2, "shortest_Å": 2.45, "mean_Å": 2.72}, "N": {"count": 2, "shortest_Å": 2.11, "mean_Å": 2.17}, "Ti": {"count": 5, "shortest_Å": 2.46, "mean_Å": 2.8}}, "charge_e": -0.34, "volume_Å³": 18.9, "moment_μB": 0.0, "cell's_moment_μB": 0.5}, "moving_most_across_the_top": "the guest", "at_the_end": {"neighbours": {"N": {"count": 3, "shortest_Å": 2.02, "mean_Å": 2.2}, "Ti": {"count": 6, "shortest_Å": 2.51, "mean_Å": 2.75}}, "charge_e": 0.04, "volume_Å³": 16.4, "moment_μB": 0.0, "cell's_moment_μB": 1.2}, "jump_Å": 2.82, "neighbours_left_behind": 8, "other_atoms_that_moved_over_1_Å": ["Ti 1.7"], "band": [[0.0, 0.0], [0.2, 0.23], [0.4, 0.68], [1.0, 1.08], [1.6, 1.28], [1.8, 1.55], [1.9, 1.74], [2.0, 1.9], [2.4, 1.78], [2.8, 1.61], [2.8, 1.66]], "band's_warnings": ["neb_end_point"], "other_bands'_tops_eV": ["2.38 (unfinished)"], "moved_with_spin": false, "rise_in_the_cell's_pressure_from_start_to_top_GPa": 1.48}}], "run_times": ["a search for paths on the learned potential PET-MAD-S 1.6 (121 atoms): 4,360 s on 16 vCPUs (Intel Xeon).", "r²SCAN relaxations and elastic bands in our DFT code, for a guest in a void, 19 runs (121 atoms): 22 to 110 s each on one H100.", "searches for saddles and their ends with a learned potential, and not DFT, 8 runs (121 atoms): 25 to 80 s each on one shared H100.", "a search for paths on the learned potential PET-MAD-S 1.6, 3 runs (121 atoms): 1,185 to 3,649 s each on 4 vCPUs (AMD EPYC).", "searches for lower electronic states, and single points in r²SCAN, PBEsol and RPBE, in our DFT code, 8 runs (120 to 121 atoms): 42 to 186 s each on one H100.", "r²SCAN relaxation of an element's crystal in our DFT code (1 atoms): 9 s on 8 vCPUs (AMD EPYC).", "PBEsol relaxation of an element's crystal in our DFT code (1 atoms): 9 s on 8 vCPUs (AMD EPYC).", "RPBE relaxation of an element's crystal in our DFT code (1 atoms): 8 s on 8 vCPUs (AMD EPYC).", "searches for lower electronic states, and single points in r²SCAN, PBEsol and RPBE, in our DFT code, 2 runs (120 atoms): 34 to 71 s each on one H200."]}